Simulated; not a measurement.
{"formula": "Na2PbTcF8", "space_group": "P2/m", "property": "magnetic ground state among collinear orders", "method": {"name": "r²SCAN", "program": "dft", "known_error": "On insulators without a U in our tests, it told rightly whether a magnet has a net moment or is an antiferromagnet in 124 of 135, missed measured ordered moments by 0.4 μB on average, and gave an order to 9 of 22 that really have none. Its competing phases and elements may have used any of our builds. Put on one zero, their energies agreed within 0.13 meV per atom in nine of ten, but about one magnetic run in fifty ended in another state."}, "notes": ["The moments are spins alone, and a site's is that within a sphere whose radius is about 0.4 of its atom's shortest bond. That holds only a third to three quarters of a 4d or 5d ion's spin.", "A label such as F2 counts that element's sites, in the structure's order.", "The values with spin–orbit coupling rest on a further run, with no atom moved and the spins started along c. All the others leave it out."], "caution": "Some of these results are doubtful; see the notes after them.", "values": {"magnetic_order": "antiferromagnetic", "kind_of_order_is_decided_in_this_method": true, "net_moment_μB_per_formula_unit": 0.0, "site_moments_μB": {"Tc": [1.72, -1.72], "F2": [0.07, -0.07], "F3": [0.06, -0.06]}, "with_spin_orbit": {"sizes_of_spin_moments_μB": {"Tc": 1.72}}, "without_it_on_the_same_k_points": {"sizes_of_spin_moments_μB": {"Tc": 1.72}}, "list_of_orders": [{"order": "the ground state's order (spins opposed in all of the Tc–Tc pairs at 4.36 Å, all at 5.38 Å and all at 7.43 Å)", "energy_meV_per_magnetic_atom": -6.5}, {"order": "spins opposed in all of the Tc–Tc pairs at 4.36 Å, none at 5.38 Å and all at 7.43 Å", "energy_meV_per_magnetic_atom": -6.4}, {"order": "spins opposed in all of the Tc–Tc pairs at 4.36 Å, all at 5.38 Å and none at 7.43 Å", "energy_meV_per_magnetic_atom": -5.0}, {"order": "spins opposed in all of the Tc–Tc pairs at 4.36 Å, none at 5.38 Å and none at 7.43 Å", "energy_meV_per_magnetic_atom": -4.9}, {"order": "parallel spins", "energy_meV_per_magnetic_atom": 0}]}, "structure": {"cell": {"a": 4.36, "b": 7.43, "c": 5.383, "beta": 92.2}, "sites": [["Na", "2i", 0, 0.2499, 0], ["Pb", "1g", 0.5, 0, 0.5], ["Tc", "1h", 0.5, 0.5, 0.5], ["F", "2m", 0.033, 0, 0.2476], ["F", "2n", 0.1436, 0.5, 0.2741], ["F", "4o", 0.3726, 0.3037, 0.7147]], "relaxed_in": "r²SCAN", "starting_structure": "a calculated one from the Alexandria database"}, "ground_state": {"method": "r²SCAN", "program": "dft", "energy_above_hull_meV_per_atom": 75}, "notes_on_the_results": {"notes": ["By their coarse meshes of k-points, the list's energies can be several meV off.", "The crystal's relaxation moved far from the starting structure.", "Spins are opposed in all of the Tc–Tc pairs at 4.36 Å and in all at 5.38 Å. The spins form alternating (1 1 −1) layers, 3.1 Å apart.", "This is the lowest state found from 13 collinear starts. The list's distances and energies, per Tc, are from rougher runs with fewer k-points, on the structure relaxed from parallel spins. With the full k-points, and relaxed only where that promised a gain, this state lies 6.5 meV per Tc below parallel spins. Relaxing this order promised next to no gain, so its structure is the one to which the parallel start relaxed. The list leaves out further states, from −1.6 up.", "Without a U, the gap in r²SCAN of a compound with moments on an open d shell can be several times too narrow."]}}